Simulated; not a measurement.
{"formula": "PdCuSn2", "space_group": "P2_1/m", "property": "orbital make-up of the electronic states", "method": {"name": "r²SCAN, with Löwdin's projections of the states", "program": "our DFT code", "known_error": "In our tests on 61 crystals, our DFT code and VASP agreed within 0.05 eV on a centre and 1 point on a share nine times in ten, but another choice of orbitals often changes a share by 10 to 60% of itself, and typically moves a centre by 0.1 eV, or by 0.3 for an early metal's d and 0.7 for a metal's p."}, "notes": ["Our DFT code projects the states on free atoms' orbitals, made orthogonal by Löwdin's method, and our own script averages over energy, so counts and shares are approximate.", "A shell's centre is the mean energy of the middle 80% of its filled states, over all its element's atoms, and its marks are the means around their 10% and 90% points. Its count includes its share of the bonds, so a formally empty shell has one too.", "Energies are from the Fermi level, and states are counted down to −12 eV, or −17 for Sn 5s and Sn 5p. A shell may have gaps between its marks, so its centre is a mean and needn't be a level. Weight in a distant band can pull a mark far out, and the centre too.", "Densities of states are of both spins, and are converged to about 5%, except beside narrow peaks and in dips. Those at the Fermi level are averaged over about 0.1 eV, so beside a steep edge they take in its tail.", "The rest of the states lies in shells that aren't named, such as most elements' outer s, or in no orbital, as between the atoms. Most metals' empty p shells aren't projected on, so their neighbours' counts and shares take in part of that weight.", "These states are calculated without spin–orbit coupling, which would split Sn 5p."], "caution": "The crystal's structure or ground state is in some doubt; see the notes after the results.", "structure": {"cell": {"a": 5.259, "b": 4.15, "c": 7.307, "beta": 110.63}, "sites": [["Pd", "2e", 0.1502, 0.25, 0.2883], ["Cu", "2e", 0.1804, 0.25, 0.7947], ["Sn", "2e", 0.7136, 0.25, 0.4319], ["Sn", "2e", 0.7216, 0.25, 0.9246]], "relaxed_in": "r²SCAN", "starting_structure": "a calculated one from the Alexandria database"}, "values": {"filled_shells": {"Pd 4d": {"electrons_per_atom": 9.3, "centre_eV": -3.63, "lower_mark_eV": -5.3, "upper_mark_eV": -2.0}, "Cu 3d": {"electrons_per_atom": 9.7, "centre_eV": -3.2, "lower_mark_eV": -4.3, "upper_mark_eV": -2.3}, "Sn 5s": {"electrons_per_atom": 1.6, "centre_eV": -7.08, "lower_mark_eV": -9.9, "upper_mark_eV": -1.4}, "Sn 5p": {"electrons_per_atom": 2.6, "centre_eV": -3.51, "lower_mark_eV": -7.5, "upper_mark_eV": -0.7}}, "states_at_the_fermi_level_per_eV_per_atom": 0.32, "mean_states_per_eV_per_atom_in_ranges_from_the_fermi_level": {"−1.5 to 0 eV": 0.42, "−0.3 to 0 eV": 0.35, "0 to 0.3 eV": 0.29, "0 to 1.5 eV": 0.33}, "shares_at_the_fermi_level_percent": {"Sn 5p": 57, "Sn 5s": 13, "Pd 4d": 12, "Cu 3d": 7, "the rest": 10}, "states_at_the_fermi_level_per_eV_per_atom_of_its_element": {"Pd 4d": 0.16, "Cu 3d": 0.096, "Sn 5s": 0.081, "Sn 5p": 0.37}}, "ground_state": {"method": "r²SCAN", "program": "our DFT code", "energy_above_hull_meV_per_atom": 75, "magnetic_order": "none"}, "notes_on_the_results": {"notes": ["Within 1.5 eV of the Fermi level the density of states, per eV and atom and averaged over about 0.1 eV, is highest (0.57) at the lower end of that range. Within 1.5 eV of the Fermi level it is lowest (0.24) at +0.35 eV.", "The remaining notes are on the crystal's structure and ground state.", "Another structure of this formula, one built by analogy with a form of PdAuSn₂, in space group P-3m1, lies 67 meV per atom below the crystal."]}, "run_times": {"this_property": ["Our DFT code, r²SCAN single point with density of states (8 atoms, 315 k-points, 2,240-point k-mesh for the density of states): 35 s on 16 vCPUs (AMD EPYC)."]}}